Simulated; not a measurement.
{"series": "On β-ZrF₄(100), one Zr atom takes 1 of an anionic ligand in exchange for the surface's halide", "what_changes": "the ligand", "about": "These values are gathered from the members' own records, and the series may have further members that aren't given here. A pair of members is compared in the methods that have both. The methods disagree on it if two put it in opposite orders, each by more than any stated margin, and it's otherwise too close to tell if one is within that margin. Signs are counted likewise. A percentage is null where the mean size is within the margin. Agreement between methods doesn't show that they're right.", "quantities": [{"quantity": "the energy to take up the last ligand from its acid, in eV", "methods_and_checks": ["A model of a step in thermal atomic layer etching. Materials and reagents are varied systematically, so this pair needn't be a known or workable etch. Each value is the energy of its equation's right side less the left, so a large positive one is a very unfavourable step. What isn't in square brackets is a gas. Each gas is the one written molecule, though some would condense or form dimers, as those of Al and Ga do strongly. Plane-wave PAW DFT, with no zero-point terms. Learned potentials proposed the structures, r²SCAN+rVV10 converged them, and any other method is a single point on those. RPBE has no dispersion term, so can put a state that dispersion binds, as it does a large adsorbed molecule, far too high. This sort missed our check against the temperatures at which chlorosilanes and TiCl₄ begin to etch fluoride powders, which tests only an order. Over 17 cases, the energy of an atom's whole removal from one flat face in r²SCAN+rVV10 put 28 of 38 like pairs (74%) in the measured order, where the mark was 75% and chance gives 50%. Those cases rest on seven slabs, and no other ligand or sort of surface was tested. With two or more ligands on the atom, one search alone can miss a far lower form. "], "members": [{"member": "Br", "note": "[surface] + HBr → [Zr with 1 Br] + HF.", "r²SCAN+rVV10": 0.24, "HSE06-D3(BJ)": 0.14, "rev-vdW-DF2": 0.28, "RPBE": 0.42, "ωB97M-V": 0.28}, {"member": "CF₃COO", "note": "[surface] + CF₃COOH → [Zr with 1 CF₃COO] + HF.", "r²SCAN+rVV10": -0.41, "HSE06-D3(BJ)": -0.37, "rev-vdW-DF2": -0.22, "RPBE": 0.47, "ωB97M-V": -0.43}, {"member": "CH₃", "note": "[surface] + CH₄ → [Zr with 1 CH₃] + HF.", "r²SCAN+rVV10": 2.42, "HSE06-D3(BJ)": 2.26, "rev-vdW-DF2": 2.39, "RPBE": 2.5, "ωB97M-V": 2.36}, {"member": "CH₃COO", "note": "[surface] + CH₃COOH → [Zr with 1 CH₃COO] + HF.", "r²SCAN+rVV10": -0.7, "HSE06-D3(BJ)": -0.69, "rev-vdW-DF2": -0.52, "RPBE": 0.21, "ωB97M-V": -0.74}, {"member": "Cl", "note": "[surface] + HCl → [Zr with 1 Cl] + HF.", "r²SCAN+rVV10": 0.26, "HSE06-D3(BJ)": 0.18, "rev-vdW-DF2": 0.27, "RPBE": 0.38, "ωB97M-V": 0.27}, {"member": "C₂H₅", "note": "[surface] + C₂H₆ → [Zr with 1 C₂H₅] + HF.", "r²SCAN+rVV10": 2.12, "HSE06-D3(BJ)": 2.01, "rev-vdW-DF2": 2.15, "RPBE": 2.57, "ωB97M-V": 2.1}, {"member": "H", "note": "[surface] + H₂ → [Zr with 1 H] + HF. With 1 H, 1 H lies under the surface, and no way there was calculated. So that state's energy isn't that of binding on top.", "r²SCAN+rVV10": 2.3, "HSE06-D3(BJ)": 2.03, "rev-vdW-DF2": 2.13, "RPBE": 1.85, "ωB97M-V": 2.23}, {"member": "HCOO", "note": "[surface] + HCOOH → [Zr with 1 HCOO] + HF.", "r²SCAN+rVV10": -0.51, "HSE06-D3(BJ)": -0.47, "rev-vdW-DF2": -0.33, "RPBE": 0.3, "ωB97M-V": -0.54}, {"member": "I", "note": "[surface] + HI → [Zr with 1 I] + HF.", "r²SCAN+rVV10": 0.37, "HSE06-D3(BJ)": 0.22, "rev-vdW-DF2": 0.41, "RPBE": 0.59, "ωB97M-V": 0.43}, {"member": "Me₂amd", "note": "[surface] + H(Me₂amd) → [Zr with 1 Me₂amd] + HF. Me₂amd is N,N'-dimethylacetamidinate.", "r²SCAN+rVV10": -0.33, "HSE06-D3(BJ)": -0.39, "rev-vdW-DF2": -0.18, "RPBE": 0.77, "ωB97M-V": -0.39}, {"member": "NH₂", "note": "[surface] + NH₃ → [Zr with 1 NH₂] + HF.", "r²SCAN+rVV10": 0.89, "HSE06-D3(BJ)": 0.78, "rev-vdW-DF2": 0.84, "RPBE": 0.99, "ωB97M-V": 0.84}, {"member": "NMe₂", "note": "[surface] + HNMe₂ → [Zr with 1 NMe₂] + HF. NMe₂ is dimethylamide.", "r²SCAN+rVV10": 0.62, "HSE06-D3(BJ)": 0.56, "rev-vdW-DF2": 0.64, "RPBE": 1.12, "ωB97M-V": 0.66}, {"member": "OCH₃", "note": "[surface] + CH₃OH → [Zr with 1 OCH₃] + HF.", "r²SCAN+rVV10": -0.05, "HSE06-D3(BJ)": -0.1, "rev-vdW-DF2": -0.08, "RPBE": 0.14, "ωB97M-V": -0.06}, {"member": "OH", "note": "[surface] + H₂O → [Zr with 1 OH] + HF.", "r²SCAN+rVV10": 0.27, "HSE06-D3(BJ)": 0.22, "rev-vdW-DF2": 0.25, "RPBE": 0.34, "ωB97M-V": 0.25}, {"member": "OiPr", "note": "[surface] + iPrOH → [Zr with 1 OiPr] + HF. OiPr is isopropoxide.", "r²SCAN+rVV10": -0.18, "HSE06-D3(BJ)": -0.26, "rev-vdW-DF2": -0.19, "RPBE": 0.15, "ωB97M-V": -0.2}, {"member": "acac", "note": "[surface] + Hacac → [Zr with 1 acac] + HF. acac is acetylacetonate.", "r²SCAN+rVV10": -1.09, "HSE06-D3(BJ)": -1.1, "rev-vdW-DF2": -0.87, "RPBE": 0.03, "ωB97M-V": -1.19}, {"member": "acnac", "note": "[surface] + Hacnac → [Zr with 1 acnac] + HF. acnac is 4-iminopent-2-en-2-olate.", "r²SCAN+rVV10": -1.01, "HSE06-D3(BJ)": -1.03, "rev-vdW-DF2": -0.8, "RPBE": 0.18, "ωB97M-V": -1.07}, {"member": "dmae", "note": "[surface] + Hdmae → [Zr with 1 dmae] + HF. dmae is 2-dimethylaminoethoxide.", "r²SCAN+rVV10": -1.12, "HSE06-D3(BJ)": -1.07, "rev-vdW-DF2": -0.95, "RPBE": 0.04, "ωB97M-V": -1.16}, {"member": "hfac", "note": "[surface] + Hhfac → [Zr with 1 hfac] + HF. hfac is hexafluoroacetylacetonate.", "r²SCAN+rVV10": -0.7, "HSE06-D3(BJ)": -0.58, "rev-vdW-DF2": -0.4, "RPBE": 0.62, "ωB97M-V": -0.74}, {"member": "tfac", "note": "[surface] + Htfac → [Zr with 1 tfac] + HF. tfac is trifluoroacetylacetonate.", "r²SCAN+rVV10": -0.85, "HSE06-D3(BJ)": -0.84, "rev-vdW-DF2": -0.61, "RPBE": 0.28, "ωB97M-V": -0.95}], "agreement": {"margin": 0.03, "all methods but RPBE": {"on_each_member's_sign": {"agree": 20, "disagree": 0}, "on_each_pair's_order": {"agree": 180, "disagree": 0, "too_close_to_tell": 10}}, "all methods": {"on_each_member's_sign": {"agree": 9, "disagree": 10, "too_close_to_tell": 1}, "on_each_pair's_order": {"agree": 149, "disagree": 32, "too_close_to_tell": 9}}, "HSE06-D3(BJ) against r²SCAN+rVV10": {"on_each_member's_sign": {"agree": 20, "disagree": 0}, "on_each_pair's_order": {"agree": 182, "disagree": 0, "too_close_to_tell": 8}, "mean_difference": -0.052, "mean_absolute_difference_as_percent_of_the_mean_size": 9.6, "mean_absolute_difference_in_changes_between_members_as_percent_of_their_mean_size": 8.3}, "rev-vdW-DF2 against r²SCAN+rVV10": {"on_each_member's_sign": {"agree": 20, "disagree": 0}, "on_each_pair's_order": {"agree": 182, "disagree": 0, "too_close_to_tell": 8}, "mean_difference": 0.0835, "mean_absolute_difference_as_percent_of_the_mean_size": 13.9, "mean_absolute_difference_in_changes_between_members_as_percent_of_their_mean_size": 11.8}, "ωB97M-V against r²SCAN+rVV10": {"on_each_member's_sign": {"agree": 20, "disagree": 0}, "on_each_pair's_order": {"agree": 185, "disagree": 0, "too_close_to_tell": 5}, "mean_difference": -0.0295, "mean_absolute_difference_as_percent_of_the_mean_size": 5.4, "mean_absolute_difference_in_changes_between_members_as_percent_of_their_mean_size": 4.0}, "RPBE against r²SCAN+rVV10": {"on_each_member's_sign": {"agree": 9, "disagree": 10, "too_close_to_tell": 1}, "on_each_pair's_order": {"agree": 151, "disagree": 29, "too_close_to_tell": 10}, "mean_difference": 0.571, "mean_absolute_difference_as_percent_of_the_mean_size": 74.9, "mean_absolute_difference_in_changes_between_members_as_percent_of_their_mean_size": 48.6}}}, {"quantity": "the energy for the atom to leave with its ligands, in eV", "methods_and_checks": ["A model of a step in thermal atomic layer etching. Materials and reagents are varied systematically, so this pair needn't be a known or workable etch. Each value is the energy of its equation's right side less the left, so a large positive one is a very unfavourable step. What isn't in square brackets is a gas. Each gas is the one written molecule, though some would condense or form dimers, as those of Al and Ga do strongly. Plane-wave PAW DFT, with no zero-point terms. Learned potentials proposed the structures, r²SCAN+rVV10 converged them, and any other method is a single point on those. RPBE has no dispersion term, so can put a state that dispersion binds, as it does a large adsorbed molecule, far too high. This sort missed our check against the temperatures at which chlorosilanes and TiCl₄ begin to etch fluoride powders, which tests only an order. Over 17 cases, the energy of an atom's whole removal from one flat face in r²SCAN+rVV10 put 28 of 38 like pairs (74%) in the measured order, where the mark was 75% and chance gives 50%. Those cases rest on seven slabs, and no other ligand or sort of surface was tested. With two or more ligands on the atom, one search alone can miss a far lower form. "], "members": [{"member": "Br", "note": "[Zr with 1 Br] → [vacancy] + ZrF₃Br.", "r²SCAN+rVV10": 3.39, "HSE06-D3(BJ)": 3.09, "rev-vdW-DF2": 2.52, "RPBE": 0.46, "ωB97M-V": 3.43}, {"member": "CF₃COO", "note": "[Zr with 1 CF₃COO] → [vacancy] + ZrF₃(CF₃COO).", "r²SCAN+rVV10": 4.12, "HSE06-D3(BJ)": 3.75, "rev-vdW-DF2": 3.11, "RPBE": 0.65, "ωB97M-V": 4.18}, {"member": "CH₃", "note": "[Zr with 1 CH₃] → [vacancy] + ZrF₃(CH₃).", "r²SCAN+rVV10": 3.42, "HSE06-D3(BJ)": 3.1, "rev-vdW-DF2": 2.5, "RPBE": 0.47, "ωB97M-V": 3.46}, {"member": "CH₃COO", "note": "[Zr with 1 CH₃COO] → [vacancy] + ZrF₃(CH₃COO).", "r²SCAN+rVV10": 4.24, "HSE06-D3(BJ)": 3.9, "rev-vdW-DF2": 3.25, "RPBE": 0.77, "ωB97M-V": 4.32}, {"member": "Cl", "note": "[Zr with 1 Cl] → [vacancy] + ZrF₃Cl.", "r²SCAN+rVV10": 3.39, "HSE06-D3(BJ)": 3.07, "rev-vdW-DF2": 2.52, "RPBE": 0.5, "ωB97M-V": 3.43}, {"member": "C₂H₅", "note": "[Zr with 1 C₂H₅] → [vacancy] + ZrF₃(C₂H₅).", "r²SCAN+rVV10": 3.77, "HSE06-D3(BJ)": 3.42, "rev-vdW-DF2": 2.8, "RPBE": 0.5, "ωB97M-V": 3.8}, {"member": "H", "note": "[Zr with 1 H] → [vacancy] + ZrHF₃. With 1 H, 1 H lies under the surface, and no way there was calculated. So that state's energy isn't that of binding on top.", "r²SCAN+rVV10": 3.4, "HSE06-D3(BJ)": 3.13, "rev-vdW-DF2": 2.64, "RPBE": 0.9, "ωB97M-V": 3.38}, {"member": "HCOO", "note": "[Zr with 1 HCOO] → [vacancy] + ZrF₃(HCOO).", "r²SCAN+rVV10": 4.17, "HSE06-D3(BJ)": 3.8, "rev-vdW-DF2": 3.18, "RPBE": 0.79, "ωB97M-V": 4.23}, {"member": "I", "note": "[Zr with 1 I] → [vacancy] + ZrF₃I.", "r²SCAN+rVV10": 3.38, "HSE06-D3(BJ)": 3.11, "rev-vdW-DF2": 2.52, "RPBE": 0.42, "ωB97M-V": 3.42}, {"member": "Me₂amd", "note": "[Zr with 1 Me₂amd] → [vacancy] + ZrF₃(Me₂amd).", "r²SCAN+rVV10": 4.08, "HSE06-D3(BJ)": 3.73, "rev-vdW-DF2": 3.08, "RPBE": 0.44, "ωB97M-V": 4.15}, {"member": "NH₂", "note": "[Zr with 1 NH₂] → [vacancy] + ZrF₃(NH₂).", "r²SCAN+rVV10": 3.83, "HSE06-D3(BJ)": 3.5, "rev-vdW-DF2": 2.95, "RPBE": 0.92, "ωB97M-V": 3.87}, {"member": "NMe₂", "note": "[Zr with 1 NMe₂] → [vacancy] + ZrF₃(NMe₂).", "r²SCAN+rVV10": 3.95, "HSE06-D3(BJ)": 3.6, "rev-vdW-DF2": 3.01, "RPBE": 0.73, "ωB97M-V": 3.97}, {"member": "OCH₃", "note": "[Zr with 1 OCH₃] → [vacancy] + ZrF₃(OCH₃).", "r²SCAN+rVV10": 3.87, "HSE06-D3(BJ)": 3.52, "rev-vdW-DF2": 2.98, "RPBE": 0.92, "ωB97M-V": 3.9}, {"member": "OH", "note": "[Zr with 1 OH] → [vacancy] + ZrF₃(OH).", "r²SCAN+rVV10": 3.71, "HSE06-D3(BJ)": 3.36, "rev-vdW-DF2": 2.81, "RPBE": 0.87, "ωB97M-V": 3.71}, {"member": "OiPr", "note": "[Zr with 1 OiPr] → [vacancy] + ZrF₃(OiPr).", "r²SCAN+rVV10": 3.98, "HSE06-D3(BJ)": 3.64, "rev-vdW-DF2": 3.08, "RPBE": 0.91, "ωB97M-V": 4.02}, {"member": "acac", "note": "[Zr with 1 acac] → [vacancy] + ZrF₃(acac).", "r²SCAN+rVV10": 4.32, "HSE06-D3(BJ)": 3.96, "rev-vdW-DF2": 3.32, "RPBE": 0.73, "ωB97M-V": 4.38}, {"member": "acnac", "note": "[Zr with 1 acnac] → [vacancy] + ZrF₃(acnac).", "r²SCAN+rVV10": 4.3, "HSE06-D3(BJ)": 3.95, "rev-vdW-DF2": 3.3, "RPBE": 0.67, "ωB97M-V": 4.36}, {"member": "dmae", "note": "[Zr with 1 dmae] → [vacancy] + ZrF₃(dmae).", "r²SCAN+rVV10": 4.28, "HSE06-D3(BJ)": 3.92, "rev-vdW-DF2": 3.31, "RPBE": 0.79, "ωB97M-V": 4.34}, {"member": "hfac", "note": "[Zr with 1 hfac] → [vacancy] + ZrF₃(hfac).", "r²SCAN+rVV10": 4.07, "HSE06-D3(BJ)": 3.61, "rev-vdW-DF2": 2.99, "RPBE": 0.27, "ωB97M-V": 4.11}, {"member": "tfac", "note": "[Zr with 1 tfac] → [vacancy] + ZrF₃(tfac).", "r²SCAN+rVV10": 4.18, "HSE06-D3(BJ)": 3.81, "rev-vdW-DF2": 3.17, "RPBE": 0.58, "ωB97M-V": 4.24}], "agreement": {"margin": 0.03, "all methods but RPBE": {"on_each_member's_sign": {"agree": 20, "disagree": 0}, "on_each_pair's_order": {"agree": 164, "disagree": 5, "too_close_to_tell": 21}}, "all methods": {"on_each_member's_sign": {"agree": 20, "disagree": 0}, "on_each_pair's_order": {"agree": 88, "disagree": 74, "too_close_to_tell": 28}}, "HSE06-D3(BJ) against r²SCAN+rVV10": {"on_each_member's_sign": {"agree": 20, "disagree": 0}, "on_each_pair's_order": {"agree": 170, "disagree": 0, "too_close_to_tell": 20}, "mean_difference": -0.344, "mean_absolute_difference_as_percent_of_the_mean_size": 8.8, "mean_absolute_difference_in_changes_between_members_as_percent_of_their_mean_size": 10.5}, "rev-vdW-DF2 against r²SCAN+rVV10": {"on_each_member's_sign": {"agree": 20, "disagree": 0}, "on_each_pair's_order": {"agree": 165, "disagree": 1, "too_close_to_tell": 24}, "mean_difference": -0.941, "mean_absolute_difference_as_percent_of_the_mean_size": 24.2, "mean_absolute_difference_in_changes_between_members_as_percent_of_their_mean_size": 21.5}, "ωB97M-V against r²SCAN+rVV10": {"on_each_member's_sign": {"agree": 20, "disagree": 0}, "on_each_pair's_order": {"agree": 173, "disagree": 0, "too_close_to_tell": 17}, "mean_difference": 0.0425, "mean_absolute_difference_as_percent_of_the_mean_size": 1.1, "mean_absolute_difference_in_changes_between_members_as_percent_of_their_mean_size": 6.5}, "RPBE against r²SCAN+rVV10": {"on_each_member's_sign": {"agree": 20, "disagree": 0}, "on_each_pair's_order": {"agree": 90, "disagree": 69, "too_close_to_tell": 31}, "mean_difference": -3.23, "mean_absolute_difference_as_percent_of_the_mean_size": 82.9, "mean_absolute_difference_in_changes_between_members_as_percent_of_their_mean_size": 104.3}}}, {"quantity": "the energy of the whole removal from this site, in eV", "methods_and_checks": ["A model of a step in thermal atomic layer etching. Materials and reagents are varied systematically, so this pair needn't be a known or workable etch. Each value is the energy of its equation's right side less the left, so a large positive one is a very unfavourable step. What isn't in square brackets is a gas. Each gas is the one written molecule, though some would condense or form dimers, as those of Al and Ga do strongly. Plane-wave PAW DFT, with no zero-point terms. Learned potentials proposed the structures, r²SCAN+rVV10 converged them, and any other method is a single point on those. RPBE has no dispersion term, so can put a state that dispersion binds, as it does a large adsorbed molecule, far too high. This sort missed our check against the temperatures at which chlorosilanes and TiCl₄ begin to etch fluoride powders, which tests only an order. Over 17 cases, the energy of an atom's whole removal from one flat face in r²SCAN+rVV10 put 28 of 38 like pairs (74%) in the measured order, where the mark was 75% and chance gives 50%. Those cases rest on seven slabs, and no other ligand or sort of surface was tested. With two or more ligands on the atom, one search alone can miss a far lower form. "], "members": [{"member": "Br", "note": "[surface] + HBr → [vacancy] + ZrF₃Br + HF.", "r²SCAN+rVV10": 3.63, "HSE06-D3(BJ)": 3.22, "rev-vdW-DF2": 2.79, "RPBE": 0.88, "ωB97M-V": 3.7}, {"member": "CF₃COO", "note": "[surface] + CF₃COOH → [vacancy] + ZrF₃(CF₃COO) + HF.", "r²SCAN+rVV10": 3.71, "HSE06-D3(BJ)": 3.38, "rev-vdW-DF2": 2.89, "RPBE": 1.12, "ωB97M-V": 3.75}, {"member": "CH₃", "note": "[surface] + CH₄ → [vacancy] + ZrF₃(CH₃) + HF.", "r²SCAN+rVV10": 5.84, "HSE06-D3(BJ)": 5.36, "rev-vdW-DF2": 4.9, "RPBE": 2.97, "ωB97M-V": 5.82}, {"member": "CH₃COO", "note": "[surface] + CH₃COOH → [vacancy] + ZrF₃(CH₃COO) + HF.", "r²SCAN+rVV10": 3.54, "HSE06-D3(BJ)": 3.21, "rev-vdW-DF2": 2.73, "RPBE": 0.98, "ωB97M-V": 3.58}, {"member": "Cl", "note": "[surface] + HCl → [vacancy] + ZrF₃Cl + HF.", "r²SCAN+rVV10": 3.64, "HSE06-D3(BJ)": 3.24, "rev-vdW-DF2": 2.79, "RPBE": 0.88, "ωB97M-V": 3.71}, {"member": "C₂H₅", "note": "[surface] + C₂H₆ → [vacancy] + ZrF₃(C₂H₅) + HF.", "r²SCAN+rVV10": 5.89, "HSE06-D3(BJ)": 5.42, "rev-vdW-DF2": 4.95, "RPBE": 3.07, "ωB97M-V": 5.9}, {"member": "H", "note": "[surface] + H₂ → [vacancy] + ZrHF₃ + HF.", "r²SCAN+rVV10": 5.7, "HSE06-D3(BJ)": 5.16, "rev-vdW-DF2": 4.77, "RPBE": 2.76, "ωB97M-V": 5.6}, {"member": "HCOO", "note": "[surface] + HCOOH → [vacancy] + ZrF₃(HCOO) + HF.", "r²SCAN+rVV10": 3.66, "HSE06-D3(BJ)": 3.33, "rev-vdW-DF2": 2.85, "RPBE": 1.09, "ωB97M-V": 3.7}, {"member": "I", "note": "[surface] + HI → [vacancy] + ZrF₃I + HF.", "r²SCAN+rVV10": 3.75, "HSE06-D3(BJ)": 3.33, "rev-vdW-DF2": 2.93, "RPBE": 1.01, "ωB97M-V": 3.84}, {"member": "Me₂amd", "note": "[surface] + H(Me₂amd) → [vacancy] + ZrF₃(Me₂amd) + HF.", "r²SCAN+rVV10": 3.75, "HSE06-D3(BJ)": 3.33, "rev-vdW-DF2": 2.9, "RPBE": 1.21, "ωB97M-V": 3.76}, {"member": "NH₂", "note": "[surface] + NH₃ → [vacancy] + ZrF₃(NH₂) + HF.", "r²SCAN+rVV10": 4.71, "HSE06-D3(BJ)": 4.28, "rev-vdW-DF2": 3.78, "RPBE": 1.91, "ωB97M-V": 4.71}, {"member": "NMe₂", "note": "[surface] + HNMe₂ → [vacancy] + ZrF₃(NMe₂) + HF.", "r²SCAN+rVV10": 4.58, "HSE06-D3(BJ)": 4.16, "rev-vdW-DF2": 3.65, "RPBE": 1.85, "ωB97M-V": 4.64}, {"member": "OCH₃", "note": "[surface] + CH₃OH → [vacancy] + ZrF₃(OCH₃) + HF.", "r²SCAN+rVV10": 3.83, "HSE06-D3(BJ)": 3.42, "rev-vdW-DF2": 2.91, "RPBE": 1.07, "ωB97M-V": 3.84}, {"member": "OH", "note": "[surface] + H₂O → [vacancy] + ZrF₃(OH) + HF.", "r²SCAN+rVV10": 3.98, "HSE06-D3(BJ)": 3.58, "rev-vdW-DF2": 3.07, "RPBE": 1.21, "ωB97M-V": 3.97}, {"member": "OiPr", "note": "[surface] + iPrOH → [vacancy] + ZrF₃(OiPr) + HF.", "r²SCAN+rVV10": 3.8, "HSE06-D3(BJ)": 3.38, "rev-vdW-DF2": 2.88, "RPBE": 1.06, "ωB97M-V": 3.82}, {"member": "acac", "note": "[surface] + Hacac → [vacancy] + ZrF₃(acac) + HF.", "r²SCAN+rVV10": 3.22, "HSE06-D3(BJ)": 2.87, "rev-vdW-DF2": 2.44, "RPBE": 0.75, "ωB97M-V": 3.19}, {"member": "acnac", "note": "[surface] + Hacnac → [vacancy] + ZrF₃(acnac) + HF.", "r²SCAN+rVV10": 3.29, "HSE06-D3(BJ)": 2.93, "rev-vdW-DF2": 2.5, "RPBE": 0.84, "ωB97M-V": 3.29}, {"member": "dmae", "note": "[surface] + Hdmae → [vacancy] + ZrF₃(dmae) + HF.", "r²SCAN+rVV10": 3.16, "HSE06-D3(BJ)": 2.85, "rev-vdW-DF2": 2.36, "RPBE": 0.83, "ωB97M-V": 3.18}, {"member": "hfac", "note": "[surface] + Hhfac → [vacancy] + ZrF₃(hfac) + HF.", "r²SCAN+rVV10": 3.36, "HSE06-D3(BJ)": 3.03, "rev-vdW-DF2": 2.59, "RPBE": 0.89, "ωB97M-V": 3.37}, {"member": "tfac", "note": "[surface] + Htfac → [vacancy] + ZrF₃(tfac) + HF.", "r²SCAN+rVV10": 3.33, "HSE06-D3(BJ)": 2.97, "rev-vdW-DF2": 2.55, "RPBE": 0.86, "ωB97M-V": 3.29}], "agreement": {"margin": 0.03, "all methods but RPBE": {"on_each_member's_sign": {"agree": 20, "disagree": 0}, "on_each_pair's_order": {"agree": 169, "disagree": 3, "too_close_to_tell": 18}}, "all methods": {"on_each_member's_sign": {"agree": 20, "disagree": 0}, "on_each_pair's_order": {"agree": 159, "disagree": 12, "too_close_to_tell": 19}}, "HSE06-D3(BJ) against r²SCAN+rVV10": {"on_each_member's_sign": {"agree": 20, "disagree": 0}, "on_each_pair's_order": {"agree": 176, "disagree": 2, "too_close_to_tell": 12}, "mean_difference": -0.396, "mean_absolute_difference_as_percent_of_the_mean_size": 9.9, "mean_absolute_difference_in_changes_between_members_as_percent_of_their_mean_size": 7.5}, "rev-vdW-DF2 against r²SCAN+rVV10": {"on_each_member's_sign": {"agree": 20, "disagree": 0}, "on_each_pair's_order": {"agree": 176, "disagree": 1, "too_close_to_tell": 13}, "mean_difference": -0.857, "mean_absolute_difference_as_percent_of_the_mean_size": 21.3, "mean_absolute_difference_in_changes_between_members_as_percent_of_their_mean_size": 8.1}, "ωB97M-V against r²SCAN+rVV10": {"on_each_member's_sign": {"agree": 20, "disagree": 0}, "on_each_pair's_order": {"agree": 179, "disagree": 0, "too_close_to_tell": 11}, "mean_difference": 0.0145, "mean_absolute_difference_as_percent_of_the_mean_size": 0.9, "mean_absolute_difference_in_changes_between_members_as_percent_of_their_mean_size": 5.5}, "RPBE against r²SCAN+rVV10": {"on_each_member's_sign": {"agree": 20, "disagree": 0}, "on_each_pair's_order": {"agree": 163, "disagree": 9, "too_close_to_tell": 18}, "mean_difference": -2.66, "mean_absolute_difference_as_percent_of_the_mean_size": 66.1, "mean_absolute_difference_in_changes_between_members_as_percent_of_their_mean_size": 21.3}}}, {"quantity": "the energy of the whole removal from the bulk crystal, in eV", "methods_and_checks": ["A model of a step in thermal atomic layer etching. Materials and reagents are varied systematically, so this pair needn't be a known or workable etch. Each value is the energy of its equation's right side less the left, so a large positive one is a very unfavourable step. What isn't in square brackets is a gas. Each gas is the one written molecule, though some would condense or form dimers, as those of Al and Ga do strongly. Plane-wave PAW DFT, with no zero-point terms. Learned potentials proposed the structures, r²SCAN+rVV10 converged them, and any other method is a single point on those. RPBE has no dispersion term, so can put a state that dispersion binds, as it does a large adsorbed molecule, far too high. This sort missed our check against the temperatures at which chlorosilanes and TiCl₄ begin to etch fluoride powders, which tests only an order. Over 17 cases, the energy of an atom's whole removal from one flat face in r²SCAN+rVV10 put 28 of 38 like pairs (74%) in the measured order, where the mark was 75% and chance gives 50%. Those cases rest on seven slabs, and no other ligand or sort of surface was tested. With two or more ligands on the atom, one search alone can miss a far lower form. "], "members": [{"member": "Br", "note": "[Zr's share of the crystal] + HBr → ZrF₃Br + HF.", "r²SCAN+rVV10": 2.77, "HSE06-D3(BJ)": 2.41, "rev-vdW-DF2": 2.12, "RPBE": 0.61, "ωB97M-V": 2.83}, {"member": "CF₃COO", "note": "[Zr's share of the crystal] + CF₃COOH → ZrF₃(CF₃COO) + HF.", "r²SCAN+rVV10": 2.85, "HSE06-D3(BJ)": 2.57, "rev-vdW-DF2": 2.21, "RPBE": 0.84, "ωB97M-V": 2.88}, {"member": "CH₃", "note": "[Zr's share of the crystal] + CH₄ → ZrF₃(CH₃) + HF.", "r²SCAN+rVV10": 4.98, "HSE06-D3(BJ)": 4.55, "rev-vdW-DF2": 4.22, "RPBE": 2.7, "ωB97M-V": 4.95}, {"member": "CH₃COO", "note": "[Zr's share of the crystal] + CH₃COOH → ZrF₃(CH₃COO) + HF.", "r²SCAN+rVV10": 2.69, "HSE06-D3(BJ)": 2.4, "rev-vdW-DF2": 2.06, "RPBE": 0.71, "ωB97M-V": 2.71}, {"member": "Cl", "note": "[Zr's share of the crystal] + HCl → ZrF₃Cl + HF.", "r²SCAN+rVV10": 2.79, "HSE06-D3(BJ)": 2.43, "rev-vdW-DF2": 2.12, "RPBE": 0.61, "ωB97M-V": 2.84}, {"member": "C₂H₅", "note": "[Zr's share of the crystal] + C₂H₆ → ZrF₃(C₂H₅) + HF.", "r²SCAN+rVV10": 5.03, "HSE06-D3(BJ)": 4.61, "rev-vdW-DF2": 4.27, "RPBE": 2.8, "ωB97M-V": 5.03}, {"member": "H", "note": "[Zr's share of the crystal] + H₂ → ZrHF₃ + HF.", "r²SCAN+rVV10": 4.84, "HSE06-D3(BJ)": 4.35, "rev-vdW-DF2": 4.09, "RPBE": 2.48, "ωB97M-V": 4.73}, {"member": "HCOO", "note": "[Zr's share of the crystal] + HCOOH → ZrF₃(HCOO) + HF.", "r²SCAN+rVV10": 2.8, "HSE06-D3(BJ)": 2.52, "rev-vdW-DF2": 2.18, "RPBE": 0.81, "ωB97M-V": 2.83}, {"member": "I", "note": "[Zr's share of the crystal] + HI → ZrF₃I + HF.", "r²SCAN+rVV10": 2.89, "HSE06-D3(BJ)": 2.52, "rev-vdW-DF2": 2.26, "RPBE": 0.73, "ωB97M-V": 2.97}, {"member": "Me₂amd", "note": "[Zr's share of the crystal] + H(Me₂amd) → ZrF₃(Me₂amd) + HF.", "r²SCAN+rVV10": 2.89, "HSE06-D3(BJ)": 2.52, "rev-vdW-DF2": 2.23, "RPBE": 0.94, "ωB97M-V": 2.89}, {"member": "NH₂", "note": "[Zr's share of the crystal] + NH₃ → ZrF₃(NH₂) + HF.", "r²SCAN+rVV10": 3.85, "HSE06-D3(BJ)": 3.46, "rev-vdW-DF2": 3.11, "RPBE": 1.63, "ωB97M-V": 3.84}, {"member": "NMe₂", "note": "[Zr's share of the crystal] + HNMe₂ → ZrF₃(NMe₂) + HF.", "r²SCAN+rVV10": 3.72, "HSE06-D3(BJ)": 3.35, "rev-vdW-DF2": 2.97, "RPBE": 1.57, "ωB97M-V": 3.77}, {"member": "OCH₃", "note": "[Zr's share of the crystal] + CH₃OH → ZrF₃(OCH₃) + HF.", "r²SCAN+rVV10": 2.97, "HSE06-D3(BJ)": 2.61, "rev-vdW-DF2": 2.23, "RPBE": 0.79, "ωB97M-V": 2.97}, {"member": "OH", "note": "[Zr's share of the crystal] + H₂O → ZrF₃(OH) + HF.", "r²SCAN+rVV10": 3.12, "HSE06-D3(BJ)": 2.76, "rev-vdW-DF2": 2.39, "RPBE": 0.94, "ωB97M-V": 3.1}, {"member": "OiPr", "note": "[Zr's share of the crystal] + iPrOH → ZrF₃(OiPr) + HF.", "r²SCAN+rVV10": 2.95, "HSE06-D3(BJ)": 2.57, "rev-vdW-DF2": 2.21, "RPBE": 0.79, "ωB97M-V": 2.95}, {"member": "acac", "note": "[Zr's share of the crystal] + Hacac → ZrF₃(acac) + HF.", "r²SCAN+rVV10": 2.36, "HSE06-D3(BJ)": 2.06, "rev-vdW-DF2": 1.77, "RPBE": 0.48, "ωB97M-V": 2.32}, {"member": "acnac", "note": "[Zr's share of the crystal] + Hacnac → ZrF₃(acnac) + HF.", "r²SCAN+rVV10": 2.43, "HSE06-D3(BJ)": 2.12, "rev-vdW-DF2": 1.83, "RPBE": 0.57, "ωB97M-V": 2.42}, {"member": "dmae", "note": "[Zr's share of the crystal] + Hdmae → ZrF₃(dmae) + HF.", "r²SCAN+rVV10": 2.3, "HSE06-D3(BJ)": 2.04, "rev-vdW-DF2": 1.69, "RPBE": 0.56, "ωB97M-V": 2.31}, {"member": "hfac", "note": "[Zr's share of the crystal] + Hhfac → ZrF₃(hfac) + HF.", "r²SCAN+rVV10": 2.51, "HSE06-D3(BJ)": 2.22, "rev-vdW-DF2": 1.91, "RPBE": 0.61, "ωB97M-V": 2.5}, {"member": "tfac", "note": "[Zr's share of the crystal] + Htfac → ZrF₃(tfac) + HF.", "r²SCAN+rVV10": 2.47, "HSE06-D3(BJ)": 2.16, "rev-vdW-DF2": 1.88, "RPBE": 0.59, "ωB97M-V": 2.42}], "agreement": {"margin": 0.03, "all methods but RPBE": {"on_each_member's_sign": {"agree": 20, "disagree": 0}, "on_each_pair's_order": {"agree": 168, "disagree": 3, "too_close_to_tell": 19}}, "all methods": {"on_each_member's_sign": {"agree": 20, "disagree": 0}, "on_each_pair's_order": {"agree": 159, "disagree": 12, "too_close_to_tell": 19}}, "HSE06-D3(BJ) against r²SCAN+rVV10": {"on_each_member's_sign": {"agree": 20, "disagree": 0}, "on_each_pair's_order": {"agree": 177, "disagree": 2, "too_close_to_tell": 11}, "mean_difference": -0.349, "mean_absolute_difference_as_percent_of_the_mean_size": 11.0, "mean_absolute_difference_in_changes_between_members_as_percent_of_their_mean_size": 7.4}, "rev-vdW-DF2 against r²SCAN+rVV10": {"on_each_member's_sign": {"agree": 20, "disagree": 0}, "on_each_pair's_order": {"agree": 175, "disagree": 1, "too_close_to_tell": 14}, "mean_difference": -0.673, "mean_absolute_difference_as_percent_of_the_mean_size": 21.3, "mean_absolute_difference_in_changes_between_members_as_percent_of_their_mean_size": 8.3}, "ωB97M-V against r²SCAN+rVV10": {"on_each_member's_sign": {"agree": 20, "disagree": 0}, "on_each_pair's_order": {"agree": 180, "disagree": 0, "too_close_to_tell": 10}, "mean_difference": 0.0025, "mean_absolute_difference_as_percent_of_the_mean_size": 1.0, "mean_absolute_difference_in_changes_between_members_as_percent_of_their_mean_size": 5.3}, "RPBE against r²SCAN+rVV10": {"on_each_member's_sign": {"agree": 20, "disagree": 0}, "on_each_pair's_order": {"agree": 163, "disagree": 9, "too_close_to_tell": 18}, "mean_difference": -2.07, "mean_absolute_difference_as_percent_of_the_mean_size": 65.6, "mean_absolute_difference_in_changes_between_members_as_percent_of_their_mean_size": 21.4}}}]}